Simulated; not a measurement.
{"formula": "AgInSiS4", "space_group": "I-4", "property": "relaxed structure and formation energy", "method": {"name": "r²SCAN", "program": "dft", "known_error": "On compounds other than oxides and halides in our tests, it missed measured formation enthalpies by 0.06 eV per atom and volumes by 1.6% on average. Its competing phases and elements may have used any of our builds. Put on one zero, their energies agreed within 0.13 meV per atom in nine of ten, but about one magnetic run in fifty ended in another state."}, "notes": ["A learned potential took the relaxation's first steps, and DFT finished it. No distortion of lower symmetry was looked for, except any that an order of spins or orbitals brings, so the crystal may be unstable against one.", "The hull is built from a list of measured and predicted phases of these elements, in the same method. Most of those were relaxed by a learned potential and then loosely by DFT, which in a few left the potential's cell as it was.", "In our tests the cohesive energies of 22 transition metals missed by 0.4 eV per atom on average, and a compound carries its elements' errors in proportion.", "Our list of phases has no other structure of this formula, so none was compared.", "r²SCAN puts Cu's and Ag's filled d levels too high, so such a compound's gap is typically 0.6 to 1.1 eV too narrow, and can close."], "structure": {"cell": {"a": 5.912, "c": 9.697}, "sites": [["Ag", "2a", 0, 0, 0], ["In", "2b", 0, 0, 0.5], ["Si", "2c", 0, 0.5, 0.25], ["S", "8g", 0.2177, 0.2729, 0.3575]], "relaxed_in": "r²SCAN", "before_relaxation": {"source": "a calculated one, made by putting other elements into a structure from the Materials Project or the Crystallography Open Database and relaxing it with the learned potential PET-OMat", "space_group": "I-4", "cell": {"a": 5.967, "c": 9.767}, "sites": [["Ag", "2a", 0, 0, 0], ["In", "2b", 0, 0, 0.5], ["Si", "2c", 0, 0.5, 0.25], ["S", "8g", 0.2176, 0.2745, 0.3576]]}}, "values": {"formation_energy_eV_per_atom": -0.663, "energy_above_hull_meV_per_atom": 2, "cohesive_energy_eV_per_atom": 3.77, "band_gap_eV": 2.23, "gap_is_direct": false, "least_direct_gap_eV": 2.58, "density_g_per_cm3": 3.71, "volume_Å3_per_atom": 24.21, "magnetic_order": "none", "dimensions_of_bonding": 3, "is_polar": false, "nearest_neighbours_Å": {"Si–S": 2.13, "In–S": 2.48, "Ag–S": 2.55}, "neighbours": {"Ag": "4 S at 2.55 Å [AgS₄ tetrahedron, angles 107 to 114°]", "In": "4 S at 2.48 Å [InS₄ tetrahedron]", "Si": "4 S at 2.13 Å [SiS₄ tetrahedron, angles 104 to 121°]", "S": "1 Si at 2.13 Å, 1 In at 2.48 Å and 1 Ag at 2.55 Å"}, "shortest_distances_of_other_pairs_Å": {"Ag–Si": 3.82, "In–Si": 3.82}, "lowest_mixture_of_other_formulas": [{"formula": "Ag2In2SiS6", "space_group": "Cc", "share_of_atoms": 0.786, "formation_energy_eV_per_atom": -0.64, "structure_is_from": "the Materials Project"}, {"formula": "SiS2", "space_group": "Ibam", "share_of_atoms": 0.214, "formation_energy_eV_per_atom": -0.759, "structure_is_from": "the Materials Project"}], "energy_above_that_mixture_meV_per_atom": 2}, "notes_on_the_results": {"notes": ["Through its 4 S, Ag shares corners with 4 In and 4 Si. Through its 4 S, In shares corners with 4 Ag and 4 Si. Through its 4 S, Si shares corners with 4 Ag and 4 In.", "The formation energy is relative to fcc Ag, tetragonal In, diamond Si and orthorhombic S₈.", "The relaxed crystal is itself among the listed phases, one from Alexandria.", "No moments survive from a start with parallel spins.", "The band gap is indirect, from the zone-boundary point k = (0.5, 0.5, 0) to Γ. The least direct gap lies at Γ. Here k is in the reciprocal axes of the conventional cell."]}, "run_times": {"relaxation_and_ground_state": ["The learned potential PET-MAD, first guess at the structure, which DFT may not use (7 atoms): 11 s on 4 vCPUs (Intel Xeon).", "r²SCAN single point, 2 runs (7 atoms): 8 s (4×4×4 k-mesh, spin-polarised) and 11 s (245 k-points) on 4 vCPUs (Intel Xeon Platinum 8488C).", "r²SCAN relaxation (7 atoms, 4×4×4 k-mesh, 5 steps): 5 s on 4 vCPUs (AMD EPYC 9R45).", "r²SCAN single point with band energies, 2 runs (7 atoms, 4×4×4 k-mesh): 7 s (bands at 8 k-points) and 15 s (bands at 63 k-points) on 4 vCPUs (AMD EPYC).", "Together these used 3.8 vCPU-minutes."]}}